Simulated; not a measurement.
{"formula": "Pd5Au2Te", "space_group": "I4/mmm", "property": "optical response and colour of a metal", "method": {"name": "r²SCAN", "program": "dft", "known_error": "In our tests on 21 metals, its reflectance near 633 nm missed the measured one by 4 percentage points in the median, but by 19 to 28 in copper, TiN and AuAl₂, and in an earlier test by 38 in VN."}, "notes": ["The spectrum is that of independent particles, without local fields or spin–orbit coupling. The free electrons' damping isn't calculated, but taken as 0.1 eV. The transitions between bands are smeared by 0.1 eV, and their lifetimes, which would smooth peaks and dips, are left out.", "A reflectance is a flat surface's at normal incidence, and the colour is that of its mirror reflection in daylight. They and ε are means over polarisations. The film is free-standing and has that mean ε, and the sunlight is AM1.5G. The sphere is far smaller than the wavelength, and a value for a range is a mean over photon energy.", "r²SCAN puts the filled d bands of Au too high, so any transitions from them begin too low, in a true metal by some tenths of an eV.", "The lowest plasmon is taken as the first energy at which ε₁ rises through zero with an ε₂ under 2, or under 5 if that zero is sharp."], "values": {"unscreened_plasma_energy_of_free_electrons_eV": 4.61, "least_unscreened_plasma_energy_over_polarisations_eV": 4.53, "polarisation_of_plasmon_and_onset": "none, as they are those of the mean ε", "lowest_plasmon_eV": null, "interband_onset_eV": null, "reflectance_percent": {"450 nm": 56, "550 nm": 62, "633 nm": 63, "650 nm": 63}, "permittivity_at_633_nm": {"ε1": -7.6, "ε2": 23}, "interband_ε2": {"0.5 eV": 45, "0.75 eV": 29, "1 eV": 33, "1.25 eV": 35, "1.5 eV": 34, "2 eV": 22, "3 eV": 10, "5 eV": 5.3}, "plasmonic_quality_−ε1/ε2_at_633_nm": 0.34, "colour_CIELAB": {"L*": 83, "a*": 0, "b*": 5, "C*": 5}, "sunlight_absorbed_by_an_opaque_piece_percent": 37, "daylight_through_a_10_nm_film_percent": 23, "width_of_hyperbolic_range_eV": 0.0, "absorption_of_a_small_sphere_in_water_um2_per_um3": {"400 to 700 nm": 18, "700 to 1350 nm": 4.3}, "mean_interband_ε2_from_800_to_2500_nm": 33}, "structure": {"cell": {"a": 4.132, "c": 15.338}, "sites": [["Pd", "2a", 0, 0, 0], ["Pd", "8g", 0, 0.5, 0.1236], ["Au", "4e", 0, 0, 0.2495], ["Te", "2b", 0, 0, 0.5]], "relaxed_in": "r²SCAN", "starting_structure": "a calculated one from the Alexandria database"}, "ground_state": {"method": "r²SCAN", "program": "dft", "energy_above_hull_meV_per_atom": 29, "magnetic_order": "none"}, "notes_on_the_results": {"notes": ["The free electrons' plasma energy is 4.61 eV (4.5 across c and 4.8 along c). The mean ε₁ first rises through zero at 5.29 eV, but with an ε₂ of 5.1 that is too damped to count as a plasmon. The mean ε has no plasmon up to 24 eV.", "The mean ε₂ of the transitions between bands is already over 1 at 0.3 eV, the lowest energy that is looked at, so no onset is given.", "At 633 nm, depending on the polarisation, it reflects 62% across c and 66% along c, a contrast of 4 points.", "The absorption of a small sphere of it in water has no strong, clear peak between 0.5 and 5 eV, but rises to 74 μm² per μm³ by 5 eV. The sphere's plasmon needs ε₁ near −3.5 and a small ε₂.", "From 6.15 eV to 6.90 eV, ε₁ is negative for one polarisation and positive for another, and that is the widest of several such stretches. But to count as hyperbolic it has to be larger in size than ε₂ in both, and no such range is 0.05 eV wide. Within that stretch it comes nearest at 6.60 eV, where ε is 0.41 + 4.7i across c and −0.63 + 4.4i along c."]}, "run_times": {"this_property": ["r²SCAN single point with independent-particle optics (8 atoms, 512 k-points, 139 bands, k·p interpolation between the k-points): 1.7 min on 4 vCPUs (AMD EPYC)."]}}